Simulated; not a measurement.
{"material": "monolayer ZrSe₂ on PdBi₂", "family": "contacts to monolayer semiconductors", "design": {"channel": "ZrSe2", "contact": "PdBi2", "face": null}, "system": "monolayer ZrSe₂ on PdBi₂", "channel": "ZrSe₂", "contact": "PdBi₂", "contact_structure": "β", "contact_face": "(001)", "method": "One unstrained sheet on a slab of the contact, relaxed in r²SCAN+rVV10 by our DFT code, with 0.1 eV of Gaussian smearing, from a structure that the learned potential PET-MAD had chosen and relaxed. The free sheet's HSE06 band edges, with spin–orbit shifts from r²SCAN in VASP, are placed by the electrostatic potential at the sheet's innermost atoms. The values are the cells' weighted mean.", "check_against_measurements": {"summary": "Against published spectra of 18 monolayers on clean conductors (such as those of Bruix et al.), hole barriers were 0.20 eV off (root mean square, and 0.64 at worst), and the change from one channel to another 0.13 eV off, while three monolayer transistors' electron barriers (Xing et al. and Liu et al.) were 0.16 to 0.63 eV under the calculated ones. The change from one contact to another is much less sure: in those spectra it was 0.23 eV off, no better than predicting no change (0.20), and in devices, mostly of thicker flakes that were calculated as one sheet, it was 0.34 eV off against 0.42, a gain that rests on one laboratory's series, with only 5 of 14 large calculated changes measured at half their size or more. One more measured contact gave no result, as its relaxation didn't settle. A later comparison, with one spectrum each of MoSSe, WSSe, PtTe₂, phosphorene, arsenene and PbI₂ (such as that of Sakano et al.), was worse: their hole barriers were 0.38 eV off (0.73 for phosphorene), and a change of channel 0.41 eV, against 0.73 for predicting none. Beyond those, only the dichalcogenides of Mo and W, PtSe₂, InSe and GaSe were compared. The other properties, the metallic compounds and most of the other contacts weren't.", "properties": {"electron barrier": {"bar": "missed, with an error of 0.23 eV in a change of contact in spectra, against 0.20 for predicting no change, though it met the bar in devices and, over all the spectra, for a change of channel", "least_change_taken_as_resolved": "0.45 eV"}, "hole barrier": {"bar": "missed, with an error of 0.23 eV in a change of contact in spectra, against 0.20 for predicting no change, though it met the bar in devices and, over all the spectra, for a change of channel", "least_change_taken_as_resolved": "0.45 eV"}}, "failed": {"a barrier's change between two contacts, against spectra": "an error in a change of 0.23 eV, against a bar of 0.40 and 0.20 for predicting no change, though it beat that against devices"}}, "limits": "This is an ideal, clean and static contact to an undoped sheet, unlike a metal that is evaporated straight onto one. The free sheet's edges are moved rigidly, which leaves out the contact's screening of the gap and the mixing of their states. Barriers read from transistors can be far lower. Only pure Fe, Co and Ni have spin, and no charge density wave is looked for. The sheet can shift one thin slab's work function by up to about 0.3 eV.", "caution": "Some of these results are doubtful; see the notes after them.", "definitions": "The electron barrier is the sheet's conduction edge less the Fermi level, and the hole barrier the Fermi level less its valence edge. The spacing is between the two facing planes of atoms. The work of separation parts the two without letting either relax.", "free_sheet": {"structure": "1T", "lattice_A": [3.792, 3.792], "ionisation_energy_eV": 6.015, "electron_affinity_eV": 4.972}, "values": {"electron_barrier_eV": 0.227, "hole_barrier_eV": 0.815, "work_function_of_slab_underside_eV": 3.791, "vacuum_level_change_on_adding_sheet_eV": 1.314, "rigid_work_of_separation_J_per_m2": 0.475, "spacing_between_outer_planes_A": 3.118}, "cells": [{"contact_thickness": "2 layers", "contact_strains": [0.0356, -0.035], "area_A2": 124.55, "weight": 1, "values": {"electron_barrier_eV": 0.227, "hole_barrier_eV": 0.815, "work_function_of_slab_underside_eV": 3.791, "vacuum_level_change_on_adding_sheet_eV": 1.314, "rigid_work_of_separation_J_per_m2": 0.475, "spacing_between_outer_planes_A": 3.118}, "largest_force_eV_per_A": 0.028, "structure_from_learned_potential": {"cell_A": [[-7.585, 0.0, 0.0], [-1.896, -16.421, 0.0], [0.0, 0.0, 30.448]], "symbols": ["Zr", "Se", "Se", "Zr", "Se", "Se", "Zr", "Se", "Se", "Zr", "Se", "Se", "Zr", "Se", "Se", "Zr", "Se", "Se", "Zr", "Se", "Se", "Zr", "Se", "Se", "Zr", "Se", "Se", "Zr", "Se", "Se", "Bi", "Bi", "Bi", "Bi", "Bi", "Bi", "Bi", "Bi", "Bi", "Bi", "Bi", "Pd", "Pd", "Pd", "Pd", "Pd", "Pd", "Pd", "Pd", "Pd", "Pd", "Pd", "Bi", "Bi", "Bi", "Bi", "Bi", "Bi", "Bi", "Bi", "Bi", "Bi", "Bi", "Bi", "Bi", "Bi", "Bi", "Bi", "Bi", "Bi", "Bi", "Bi", "Bi", "Bi", "Pd", "Pd", "Pd", "Pd", "Pd", "Pd", "Pd", "Pd", "Pd", "Pd", "Pd", "Bi", "Bi", "Bi", "Bi", "Bi", "Bi", "Bi", "Bi", "Bi", "Bi", "Bi"], "positions_A": [[-15.218, -14.338, 21.893], [-15.217, -12.146, 23.446], [-13.327, -13.235, 20.29], [-11.434, -14.338, 21.901], [-11.426, -12.141, 23.444], [-9.531, -13.251, 20.303], [-13.327, -11.056, 21.893], [-13.323, -8.857, 23.435], [-11.42, -9.964, 20.302], [-15.226, -7.772, 21.885], [-15.222, -5.579, 23.438], [-13.323, -6.668, 20.298], [-9.529, -11.052, 21.897], [-9.529, -8.858, 23.443], [-7.636, -9.956, 20.284], [-11.425, -7.767, 21.889], [-11.425, -5.578, 23.442], [-9.531, -6.674, 20.278], [-13.325, -4.482, 21.898], [-13.32, -2.292, 23.448], [-11.427, -3.394, 20.288], [-9.535, -4.486, 21.888], [-9.532, -2.296, 23.444], [-7.637, -3.378, 20.302], [-11.429, -1.201, 21.894], [-11.429, 0.99, 23.448], [-9.532, -0.094, 20.299], [-7.637, -1.199, 21.903], [-7.633, 0.995, 23.447], [-5.734, -0.114, 20.296], [-5.858, -2.981, 17.189], [-2.901, -1.527, 17.203], [0.039, 0.055, 17.171], [-7.086, -7.486, 17.146], [-4.119, -5.93, 17.236], [-1.201, -4.458, 17.118], [-8.254, -11.947, 17.256], [-5.315, -10.433, 17.138], [-2.386, -8.962, 17.143], [-6.536, -14.937, 17.115], [-3.651, -13.429, 17.146], [-6.338, -5.282, 15.479], [-3.605, -3.714, 15.442], [-0.579, -2.163, 15.466], [-7.634, -9.812, 15.438], [-4.746, -8.115, 15.492], [-1.898, -6.692, 15.439], [-8.927, -14.074, 15.457], [-6.062, -12.638, 15.437], [-2.876, -11.245, 15.464], [-5.186, -0.813, 15.447], [-4.146, -15.775, 15.456], [-5.866, -2.995, 13.688], [-2.903, -1.524, 13.657], [0.034, 0.042, 13.699], [-7.078, -7.477, 13.721], [-4.136, -5.954, 13.644], [-1.196, -4.46, 13.744], [-8.27, -11.951, 13.601], [-5.312, -10.422, 13.721], [-2.399, -8.966, 13.732], [-6.543, -14.941, 13.743], [-3.654, -13.428, 13.719], [-5.258, -0.746, 10.485], [-4.223, -15.675, 10.485], [-8.878, -14.182, 10.485], [-6.464, -5.225, 10.485], [-3.534, -3.732, 10.485], [-0.603, -2.239, 10.485], [-7.671, -9.703, 10.485], [-4.74, -8.211, 10.485], [-1.81, -6.718, 10.485], [-5.947, -12.689, 10.485], [-3.017, -11.196, 10.485], [-5.861, -2.986, 8.73], [-2.93, -1.493, 8.73], [0.0, 0.0, 8.73], [-7.068, -7.464, 8.73], [-4.137, -5.971, 8.73], [-1.207, -4.478, 8.73], [-8.274, -11.943, 8.73], [-5.344, -10.45, 8.73], [-2.413, -8.957, 8.73], [-6.55, -14.928, 8.73], [-3.62, -13.436, 8.73], [-5.258, -0.746, 7.0], [-4.223, -15.675, 7.0], [-8.878, -14.182, 7.0], [-6.464, -5.225, 7.0], [-3.534, -3.732, 7.0], [-0.603, -2.239, 7.0], [-7.671, -9.703, 7.0], [-4.74, -8.211, 7.0], [-1.81, -6.718, 7.0], [-5.947, -12.689, 7.0], [-3.017, -11.196, 7.0]]}, "structure_after_dft": {"cell_A": [[-7.585, 0.0, 0.0], [-1.896, -16.421, 0.0], [0.0, 0.0, 30.448]], "symbols": ["Zr", "Se", "Se", "Zr", "Se", "Se", "Zr", "Se", "Se", "Zr", "Se", "Se", "Zr", "Se", "Se", "Zr", "Se", "Se", "Zr", "Se", "Se", "Zr", "Se", "Se", "Zr", "Se", "Se", "Zr", "Se", "Se", "Bi", "Bi", "Bi", "Bi", "Bi", "Bi", "Bi", "Bi", "Bi", "Bi", "Bi", "Pd", "Pd", "Pd", "Pd", "Pd", "Pd", "Pd", "Pd", "Pd", "Pd", "Pd", "Bi", "Bi", "Bi", "Bi", "Bi", "Bi", "Bi", "Bi", "Bi", "Bi", "Bi", "Bi", "Bi", "Bi", "Bi", "Bi", "Bi", "Bi", "Bi", "Bi", "Bi", "Bi", "Pd", "Pd", "Pd", "Pd", "Pd", "Pd", "Pd", "Pd", "Pd", "Pd", "Pd", "Bi", "Bi", "Bi", "Bi", "Bi", "Bi", "Bi", "Bi", "Bi", "Bi", "Bi"], "positions_A": [[-15.194, -14.329, 21.826], [-15.199, -12.14, 23.386], [-13.304, -13.222, 20.223], [-11.41, -14.323, 21.834], [-11.409, -12.134, 23.383], [-9.507, -13.237, 20.232], [-13.306, -11.04, 21.829], [-13.306, -8.853, 23.38], [-11.4, -9.945, 20.236], [-15.202, -7.758, 21.828], [-15.203, -5.572, 23.384], [-13.301, -6.655, 20.239], [-9.505, -11.042, 21.828], [-9.51, -8.854, 23.388], [-7.615, -9.941, 20.217], [-11.402, -7.755, 21.83], [-11.405, -5.57, 23.391], [-9.51, -6.662, 20.215], [-13.3, -4.469, 21.837], [-13.301, -2.281, 23.389], [-11.403, -3.384, 20.222], [-9.512, -4.476, 21.83], [-9.514, -2.286, 23.384], [-7.612, -3.368, 20.24], [-11.404, -1.192, 21.826], [-11.41, 0.996, 23.386], [-9.51, -0.081, 20.23], [-7.614, -1.184, 21.835], [-7.614, 1.002, 23.386], [-5.714, -0.101, 20.223], [-5.844, -2.978, 17.13], [-2.902, -1.515, 17.107], [-0.004, 0.008, 17.082], [-7.091, -7.472, 17.093], [-4.161, -5.951, 17.105], [-1.227, -4.486, 17.135], [-8.269, -11.949, 17.135], [-5.335, -10.464, 17.112], [-2.385, -8.967, 17.099], [-6.572, -14.936, 17.09], [-3.672, -13.418, 17.114], [-6.51, -5.185, 15.385], [-3.537, -3.732, 15.346], [-0.554, -2.295, 15.372], [-7.643, -9.759, 15.35], [-4.719, -8.218, 15.392], [-1.853, -6.692, 15.353], [-8.941, -14.118, 15.365], [-6.001, -12.678, 15.348], [-2.971, -11.217, 15.368], [-5.23, -0.774, 15.354], [-4.232, -15.677, 15.365], [-5.849, -2.988, 13.591], [-2.91, -1.501, 13.607], [0.001, 0.0, 13.644], [-7.079, -7.468, 13.639], [-4.162, -5.972, 13.619], [-1.217, -4.485, 13.591], [-8.276, -11.949, 13.573], [-5.328, -10.452, 13.616], [-2.398, -8.962, 13.617], [-6.568, -14.936, 13.617], [-3.653, -13.429, 13.609], [-5.258, -0.746, 10.628], [-4.223, -15.675, 10.628], [-8.878, -14.182, 10.628], [-6.464, -5.225, 10.628], [-3.534, -3.732, 10.628], [-0.603, -2.239, 10.628], [-7.671, -9.703, 10.628], [-4.74, -8.211, 10.628], [-1.81, -6.718, 10.628], [-5.947, -12.689, 10.628], [-3.017, -11.196, 10.628], [-5.861, -2.986, 8.886], [-2.93, -1.493, 8.886], [0.0, 0.0, 8.886], [-7.068, -7.464, 8.886], [-4.137, -5.971, 8.886], [-1.207, -4.478, 8.886], [-8.274, -11.943, 8.886], [-5.344, -10.45, 8.886], [-2.413, -8.957, 8.886], [-6.55, -14.928, 8.886], [-3.62, -13.436, 8.886], [-5.258, -0.746, 7.138], [-4.223, -15.675, 7.138], [-8.878, -14.182, 7.138], [-6.464, -5.225, 7.138], [-3.534, -3.732, 7.138], [-0.603, -2.239, 7.138], [-7.671, -9.703, 7.138], [-4.74, -8.211, 7.138], [-1.81, -6.718, 7.138], [-5.947, -12.689, 7.138], [-3.017, -11.196, 7.138]]}}], "notes_on_the_results": {"known_limit": "For monolayer ZrSe₂ on PdBi₂, the barriers depend on where in the sheet its HSE06 edges are lined up. If r²SCAN+rVV10's potential is read at the face that is away from the contact, in place of the innermost atoms, the electron barrier is about 0.11 eV lower, and the hole barrier as much higher, which is 10% of the sheet's gap. Which reading is the better is untested here, so that is an uncertainty, and not a correction. Both come from the same runs of our DFT code, and differ because the contact doesn't shift the potential evenly through the sheet.", "notes": ["the contact's top layer has distorted, by up to 0.09 Å, as in a charge density wave that fits this cell or by the sheet's pull, while the slab's bottom was held flat, so the barriers and the step in the vacuum level include any change that this makes in the contact", "in the slab's own method the sheet's conduction edge lies at +0.05 eV from the Fermi level, so with 0.1 eV of smearing electrons enter that band and hold the Fermi level there; the electron barrier uses HSE06's edge with its spin–orbit shift, which lies at +0.18 eV from that one"]}, "run_times": ["starting structure from the learned potential PET-MAD (96 atoms): 61 s on 16 vCPUs (AMD EPYC).", "r²SCAN+rVV10 relaxation in our DFT code (96 atoms): 651 s on 60 vCPUs (AMD EPYC).", "r²SCAN+rVV10 single point in our DFT code (96 atoms): 157 s on 60 vCPUs (AMD EPYC).", "r²SCAN+rVV10 single points on the whole and its two parts in our DFT code (96 atoms): 155 s on 60 vCPUs (AMD EPYC)."]}